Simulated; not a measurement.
{"formula": "La2Pd6Si", "space_group": "R-3m", "property": "electric field gradients and quadrupole couplings", "method": {"name": "r²SCAN", "program": "our DFT code", "known_error": "In our tests on 74 crystals, 83 quadrupole couplings of various elements lay typically 10% from the measured ones, and within 25% four times in five, though small ones can be far off."}, "notes": ["The gradients are for atoms at rest. Vzz is the tensor's principal value of largest size. A coupling is the size of eQVzz/h, for the isotope's tabulated quadrupole moment Q (Stone, IAEA, INDC(NDS)-0833, 2021).", "The gradient at Pd is what is left of large parts that cancel. In our repeats of gradients over 0.3 × 10²¹ V/m² that passed our other checks, our DFT code's and VASP's sizes differed by over a quarter at 3 of 36 sites of Pd and 12 of 55 of Pt."], "caution": "Some of these results are doubtful; see the notes after them.", "structure": {"cell": {"a": 5.809, "c": 17.262}, "sites": [["La", "6c", 0, 0, 0.2656], ["Pd", "18h", 0.1633, 0.8367, 0.5664], ["Si", "3a", 0, 0, 0]], "relaxed_in": "r²SCAN", "starting_structure": "a guess, made by putting other elements into another crystal's structure, and relaxing or resizing it with learned potentials"}, "values": {"sites": {"La": {"Vzz_1e21_V_per_m2": -1.4, "asymmetry": 0.0, "Vzz_axis": "along c", "isotope": "139La", "quadrupole_coupling_size_MHz": 6.98, "highest_NQR_line_MHz": 1.5}, "Pd": {"Vzz_1e21_V_per_m2": 9.97, "asymmetry": 0.91, "isotope": "105Pd", "quadrupole_coupling_size_MHz": 159, "highest_NQR_line_MHz": 42.7}, "Si": {"Vzz_1e21_V_per_m2": -2.22, "asymmetry": 0.0}}}, "ground_state": {"method": "r²SCAN", "program": "our DFT code", "energy_above_hull_meV_per_atom": 0, "magnetic_order": "none"}, "notes_on_the_results": {"notes": ["At Pd and Si, a coarser mesh of k-points may change the gradient by up to a quarter, or by 0.04 × 10²¹ V/m² where it is small.", "Where the asymmetry is near 1, Vzz's sign and axis say little.", "The remaining notes are on the crystal's structure and ground state.", "Learned potentials relaxed some other structures of this formula and put them higher, and DFT didn't calculate them, so one may still be lower."]}, "run_times": {"this_property": ["Our DFT code, r²SCAN single point with electric field gradients, 2 runs (9 atoms): 13 s (11×11×11 k-mesh) and 17 s (14×14×14 k-mesh) on 16 vCPUs (AMD EPYC)."]}}